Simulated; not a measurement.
{"formula": "Pd(IO3)2", "space_group": "Pbca", "property": "relaxed structure and ground state", "method": {"name": "vdW-DF2", "program": "VASP 6.6.1", "in_general": "The crystal is relaxed with density functional theory in VASP, a plane-wave PAW code, using vdW-DF2, a nonlocal van der Waals functional, with spin. DFT starts from a learned potential's guess (PET-MAD or PET-OMat) where that lies near the starting structure, and from the starting structure too where the guess goes far. A few collinear magnetic orders are tried wherever a moment survives, and the relaxation keeps the starting symmetry unless such an order lowers it. All this is at 0 K, for perfectly ordered crystals, without zero-point energy, spin–orbit coupling or a Hubbard U. VASP gives the energies, forces and stresses, and our own optimiser moves the atoms and the cell, with the stress corrected for the finite cutoff."}, "structure": {"cell": {"a": 5.987, "b": 6.341, "c": 15.561}, "sites": [["Pd", "4a", 0, 0, 0], ["I", "8c", 0.0382, 0.0918, 0.349], ["O", "8c", 0.1192, 0.6725, 0.6041], ["O", "8c", 0.1832, -0.0041, 0.4482], ["O", "8c", 0.2396, 0.7279, 0.2867]], "relaxed_in": "vdW-DF2", "starting_structure": "a measured one from the Crystallography Open Database", "before_relaxation": {"space_group": "Pbca", "cell": {"a": 5.839, "b": 6.037, "c": 15.071}, "sites": [["Pd", "4a", 0, 0, 0], ["I", "8c", 0.0369, 0.0905, 0.3486], ["O", "8c", 0.1213, 0.6716, 0.6045], ["O", "8c", 0.1838, 0.0044, 0.448], ["O", "8c", 0.2449, 0.7341, 0.2859]]}}, "values": {"volume_Å3_per_atom": 16.41, "density_g_per_cm3": 5.13, "formation_energy_eV_per_atom": -0.393, "band_gap_eV": 0.94, "least_direct_gap_eV": 1.05, "magnetic_order": "none"}, "measured": ["Measured at an unlisted temperature: a = 5.839 Å, b = 6.037 Å and c = 15.071 Å (Sun et al., Inorganic Chemistry, 2010; COD 4316838). The relaxed volume is 11.2% larger. In the measured cell, the relaxed fractional coordinates put every atom within 0.06 Å of its measured place."], "notes_on_the_results": {"notes": ["Relaxed Pd(IO₃)₂: space group Pbca, 36 atoms in the primitive cell, 16.41 Å³ per atom, 5.13 g/cm³", "Neighbours: Pd has 4 O (2 at 2.06 and 2 at 2.08 Å) [PdO₄ square]. I has 3 O (1 at 1.86, 1 at 1.87 and 1 at 1.91 Å) [IO₃ trigonal pyramid]. O1 has 1 I at 1.91 Å and 1 Pd at 2.08 Å (I–O–Pd 123°). O2 has 1 I at 1.87 Å and 1 Pd at 2.06 Å (I–O–Pd 138°). O3 has 1 I at 1.86 Å.", "The strongest bonds, judged by their lengths, form layers, and the shortest contact between those is I–O at 2.82 Å.", "Formation energy: −0.393 eV per atom, from fcc Pd (space group Fm-3m, ferromagnetic in vdW-DF2, unlike the real metal), solid I₂ (space group Cmce) and O₂ molecules.", "Magnetism: no moments survive from a start with parallel spins.", "Band gap (vdW-DF2): 0.94 eV, indirect, from the zone-boundary point k = (0.5, 0.5, 0.5) to a point near k = (0, 0.21, 0). The least direct gap is 1.05 eV, at a point near k = (0, 0.14, 0). Here k is in the reciprocal axes of the conventional cell."]}, "run_times": {"this_calculation": ["The learned potential PET-MAD, first guess at the structure, which DFT may not use (36 atoms): 17 s on 4 vCPUs (Intel Xeon).", "VASP, vdW-DF2 single point, 2 runs (36 atoms): 3.2 min (12 k-points, spin-polarised, light settings) and 8.9 min (64 k-points) on 32 vCPUs (AMD EPYC).", "The learned potential PET-OMat, finite-difference Hessian to precondition DFT's relaxation, 2 runs (36 atoms): 11 s each on 4 vCPUs (Intel Xeon).", "VASP, vdW-DF2 relaxation, 2 runs (36 atoms): 13 min (40 k-points, 3 steps) and 17 min (18 k-points, 7 steps) on 32 vCPUs (AMD EPYC).", "VASP, vdW-DF2 single point with band energies (36 atoms, 36 k-points, bands at 106 k-points): 18 min on 32 vCPUs (AMD EPYC).", "Together these used 32 vCPU-hours."]}}